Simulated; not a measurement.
{"formula": "Mn3Nb(PO4)6", "space_group": "R3", "property": "band gap", "method": {"name": "HSE06, without phonons or spin–orbit coupling", "program": "The DFT code, with its own PAW data", "known_error": "In our tests on 44 magnetic insulators of 3d metals, HSE06 missed the measured gap, mostly an edge of absorption, by 0.7 eV on average, and was usually too wide."}, "notes": ["HSE06 can hold up moments and open a false gap in a compound that is really a metal, as many with one d electron or a mixed valence are.", "The remaining notes are on the crystal's structure and ground state.", "r²SCAN+U can choose the wrong magnetic order, or give one to a crystal that really has none."], "caution": "The crystal's structure or ground state is in some doubt; see the notes after the results.", "values": {"band_gap_eV": 0.2, "gap_type": null, "least_direct_gap_eV": null, "sizes_of_the_largest_moments_within_atomic_spheres_μB": {"Mn": 2.79, "O": 0.18}}, "structure": {"cell": {"a": 8.211, "c": 21.699}, "sites": [["Mn", "3a", 0, 0, 0], ["Mn", "3a", 0, 0, 0.2115], ["Mn", "3a", 0, 0, 0.5069], ["Nb", "3a", 0, 0, 0.7205], ["P", "9b", 0.0046, 0.2909, 0.606], ["P", "9b", 0.0137, 0.7289, 0.1104], ["O", "9b", 0.018, 0.821, 0.0489], ["O", "9b", 0.0247, 0.1905, 0.9461], ["O", "9b", 0.0784, 0.2177, 0.2606], ["O", "9b", 0.0825, 0.218, 0.5551], ["O", "9b", 0.1432, 0.4722, 0.3334], ["O", "9b", 0.1497, 0.6887, 0.4374], ["O", "9b", 0.1946, 0.7383, 0.829], ["O", "9b", 0.2107, 0.763, 0.1231]], "relaxed_in": "r²SCAN+U (U = 1.7 eV on Mn)", "starting_structure": "a calculated one from the Alexandria database"}, "ground_state": {"method": "r²SCAN+U", "program": "dft", "energy_above_hull_meV_per_atom": 44, "band_gap_eV": 0.0, "magnetic_order": "ferrimagnetic", "kind_of_order_is_decided_in_this_method": false}, "notes_on_the_results": {"notes": ["By itself the majority spin has a gap of 0.20 eV, and the minority spin one of 3.51.", "The band edges were sought over the whole zone, but the least direct gap wasn't.", "HSE06's state is the lowest that the DFT code found in a search among other orbitals, spin states and valences, in the ground state's cell and magnetic order.", "It lies 1.1 meV per atom below the state that HSE06 reaches without a search, which has no gap.", "So the result hangs on a very small difference in energy.", "Atoms of O whose moments are alike in size in r²SCAN+U, at about 0.05 μB, have from 0.01 to 0.18 μB in it.", "Its electrons have less symmetry than the structure, which wasn't relaxed in that state.", "A distortion would probably widen the gap.", "The search can miss a lower state, and doesn't try orders of the charges or orbitals that need a larger cell.", "The gap is from a k-mesh of 50 points, and changes by under 1% on one of 147.", "The remaining notes are on the crystal's structure and ground state.", "The magnetic order is undecided, since the lowest states are too close to rank with confidence.", "The ground state's Fermi level lies less than 0.1 eV below a gap of about 1.8 eV, with 1 hole between them for every 34 atoms. A functional without exact exchange, or a high symmetry, can spread out a carrier that the real crystal traps.", "The crystal comes out as a metal with its U, which suits insulators: a U favours moments, and an order of charges or orbitals that would open a gap can be missed."]}, "run_times": {"this_property": ["HSE06 single point (34 atoms, 50 k-points, spin-polarised): 8.5 min on 16 vCPUs (Intel Xeon).", "HSE06 search for a lower state of the electrons (34 atoms, 50 k-points, spin-polarised): 45 min on 16 vCPUs (Intel Xeon).", "HSE06 single point with a search for the band edges (34 atoms, 50 k-points, spin-polarised): 4.8 min on 16 vCPUs (Intel Xeon).", "HSE06 single point with a search for the band edges, on a denser k-mesh (34 atoms, 147 k-points, spin-polarised): 18 min on 16 vCPUs (Intel Xeon).", "Together these used 20 vCPU-hours."]}}